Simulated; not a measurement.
{"formula": "Lu4Zn5Ge6", "space_group": "Cmc2_1", "property": "Bader charges", "method": {"name": "r²SCAN, with Bader's analysis of the density", "program": "our DFT code", "known_error": "In our tests on over 100 crystals, our DFT code's and VASP's mean charges of an element differed by 0.01 e in the median, and by about 0.3 e at most, in perchlorates, where our DFT code's match a calculation with all the electrons."}, "notes": ["Sites are numbered by element in the order of the structure's list, and are given only where an element's atoms differ by 0.05 e or more.", "A Bader charge is not an oxidation state: in a salt it's usually smaller, and in an alloy it also counts how the atoms share the space.", "Our own script averages the atoms' charges, and gives any maximum of the density on a bond between two like atoms of a non-metal or metalloid to those atoms.", "Electrons between the atoms, as in an electride, count as an atom's unless the density has a maximum there."], "caution": "The crystal's structure or ground state is in some doubt; see the notes after the results.", "values": {"mean_charges_e": {"Lu": 1.63, "Zn": 0.12, "Ge": -1.19}, "charges_of_unlike_sites_e": {"Lu1": 1.63, "Lu2": 1.6, "Lu3": 1.65, "Lu4": 1.63, "Zn1": 0.15, "Zn2": 0.26, "Zn3": 0.04, "Zn4": 0.14, "Zn5": 0.03, "Ge1": -1.15, "Ge2": -1.12, "Ge3": -1.15, "Ge4": -1.29, "Ge5": -1.15, "Ge6": -1.27}, "mean_basin_volumes_Å3": {"Lu": 15.4, "Zn": 15.4, "Ge": 24.4}}, "structure": {"cell": {"a": 4.153, "b": 18.239, "c": 15.023}, "sites": [["Lu", "4a", 0, 0.0157, 0], ["Lu", "4a", 0, 0.032, 0.263], ["Lu", "4a", 0, 0.1678, 0.8034], ["Lu", "4a", 0, 0.1751, 0.4438], ["Zn", "4a", 0, 0.151, 0.1262], ["Zn", "4a", 0, 0.3002, 0.1241], ["Zn", "4a", 0, 0.3453, 0.7714], ["Zn", "4a", 0, 0.35, 0.4812], ["Zn", "4a", 0, 0.4344, 0.1847], ["Ge", "4a", 0, 0.1139, 0.6168], ["Ge", "4a", 0, 0.2238, 0.985], ["Ge", "4a", 0, 0.2283, 0.2655], ["Ge", "4a", 0, 0.4307, 0.9057], ["Ge", "4a", 0, 0.4344, 0.6282], ["Ge", "4a", 0, 0.4395, 0.3538]], "relaxed_in": "r²SCAN", "starting_structure": "a measured one from the Crystallography Open Database"}, "ground_state": {"method": "r²SCAN", "program": "our DFT code", "energy_above_hull_meV_per_atom": 0, "magnetic_order": "none"}, "notes_on_the_results": {"notes": ["The remaining notes are on the crystal's structure and ground state.", "The ground state's bands, in r²SCAN, touch or overlap only slightly, and that functional can close a real gap."]}, "run_times": {"this_property": ["Our DFT code, r²SCAN single point with Bader charges (30 atoms, 180 k-points): 4.1 min on 16 vCPUs (Intel Xeon)."]}}